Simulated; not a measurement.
{"formula": "USeI", "space_group": "Pmmn", "property": "orbital make-up of the electronic states", "method": {"name": "r²SCAN+rVV10, with Löwdin's projections of the states", "program": "our DFT code", "known_error": "In our tests on 61 crystals, our DFT code and VASP agreed within 0.05 eV on a centre and 1 point on a share nine times in ten, but another choice of orbitals often changes a share by 10 to 60% of itself, and typically moves a centre by 0.1 eV, or by 0.3 for an early metal's d and 0.7 for a metal's p."}, "notes": ["Our DFT code projects the states on free atoms' orbitals, made orthogonal by Löwdin's method, and our own script averages over energy, so counts and shares are approximate.", "A shell's centre is the mean energy of the middle 80% of its filled states, over all its element's atoms, and its marks are the means around their 10% and 90% points. Its count includes its share of the bonds, so a formally empty shell has one too.", "Energies are from the valence-band top, and states are counted down to −12 eV, or −17 for U 6d, Se 4p and I 5p. A shell may have gaps between its marks, so its centre is a mean and needn't be a level. Weight in a distant band can pull a mark far out, and the centre too.", "In reality the 5f states of U are much changed by spin–orbit coupling and by correlation, which are left out, so their figures are only a rough guide.", "The shares of the highest filled and the lowest empty state are means over any states that are degenerate with them. Those within 0.3 eV can differ, since a flatter band nearby can outweigh that state.", "The rest of the states lies in shells that aren't named, such as most elements' outer s, or in no orbital, as between the atoms. Most metals' empty p shells aren't projected on, so their neighbours' counts and shares take in part of that weight.", "The d shell of U is wide enough to take in part of the neighbours' states, so its weight in the filled states can be too high.", "These states are calculated without spin–orbit coupling, which would split I 5p and Se 4p.", "The remaining notes are on the crystal's structure and ground state.", "A partly filled 5f shell has several states in r²SCAN, and a calculation can end in one that is up to 0.1 eV per atom above the lowest, with another gap and another ranking of the magnetic orders.", "The ground state's moments on uranium are the spins alone, without the orbital moments that spin–orbit coupling brings. The real moments on uranium, and their order, may be quite different, or they may vanish.", "r²SCAN puts the filled 5f levels of uranium too high and the empty ones too low, so the real gap may be much wider than r²SCAN's.", "The ground state leaves out spin–orbit coupling, which may narrow its gap.", "r²SCAN+rVV10 can choose the wrong magnetic order, or give one to a crystal that really has none."], "structure": {"origin_choice": 2, "cell": {"a": 4.458, "b": 5.801, "c": 8.791}, "sites": [["U", "2a", 0.25, 0.25, 0.1352], ["Se", "2b", 0.25, 0.75, 0.0871], ["I", "2b", 0.25, 0.75, 0.6131]], "relaxed_in": "r²SCAN+rVV10", "starting_structure": "a calculated one from the Alexandria database"}, "values": {"filled_shells": {"U 6d": {"electrons_per_atom": 1.9, "centre_eV": null, "lower_mark_eV": null, "upper_mark_eV": -2.6}, "U 5f": {"electrons_per_atom": 3.2, "centre_eV": -0.29, "lower_mark_eV": -1.9, "upper_mark_eV": 0.0}, "Se 4p": {"electrons_per_atom": 4.5, "centre_eV": -3.51, "lower_mark_eV": -4.7, "upper_mark_eV": -2.6}, "I 5p": {"electrons_per_atom": 5.2, "centre_eV": -3.36, "lower_mark_eV": -4.4, "upper_mark_eV": -2.5}}, "shares_within_0.3_eV_of_the_valence_band_top_percent": {"U 5f": 94, "U 6d": 2, "Se 4p": 2, "I 5p": 1, "the rest": 1}, "shares_within_0.3_eV_of_the_conduction_band_bottom_percent": {"U 6d": 54, "U 5f": 33, "I 5p": 4, "Se 4p": 4, "the rest": 5}, "shares_of_the_highest_filled_state_percent": {"U 5f": 94, "Se 4p": 3, "U 6d": 2, "I 5p": 1}, "shares_of_the_lowest_empty_state_percent": {"U 6d": 58, "U 5f": 29, "Se 4p": 5, "I 5p": 5, "the rest": 3}}, "ground_state": {"method": "r²SCAN+rVV10", "program": "our DFT code", "energy_above_hull_meV_per_atom": 91, "magnetic_order": "antiferromagnetic"}, "notes_on_the_results": {"notes": ["Part of U 6d lies far down, among the s bands, which pull its lower mark down to −13.3 eV, and can pull its centre too, which comes out at −4.74 eV, so neither is given as a value."]}, "run_times": {"this_property": ["Our DFT code, r²SCAN+rVV10 single point with density of states, with its SCF unconverged (24 atoms, 48 k-points, 224-point k-mesh for the density of states, spin-polarised): 19 min on 16 vCPUs (Intel Xeon).", "Our DFT code, r²SCAN+rVV10 single point with density of states (24 atoms, 48 k-points, 224-point k-mesh for the density of states, spin-polarised): 52 min on 32 vCPUs (Intel Xeon).", "Together these used 33 vCPU-hours."]}}